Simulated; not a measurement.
{"formula": "YCo4", "space_group": "I4/mmm", "property": "orbital make-up of the electronic states", "method": {"name": "r²SCAN, with Löwdin's projections of the states", "program": "our DFT code", "known_error": "In our tests on 61 crystals, our DFT code and VASP agreed within 0.05 eV on a centre and 1 point on a share nine times in ten, but another choice of orbitals often changes a share by 10 to 60% of itself, and typically moves a centre by 0.1 eV, or by 0.3 for an early metal's d and 0.7 for a metal's p."}, "notes": ["Our DFT code projects the states on free atoms' orbitals, made orthogonal by Löwdin's method, and our own script averages over energy, so counts and shares are approximate.", "A shell's centre is the mean energy of the middle 80% of its filled states, over all its element's atoms, and its marks are the means around their 10% and 90% points. Its count includes its share of the bonds, so a formally empty shell has one too.", "Energies are from the Fermi level, and states are counted down to −12 eV, or −17 for Y 4d. A shell may have gaps between its marks, so its centre is a mean and needn't be a level. Weight in a distant band can pull a mark far out, and the centre too.", "Densities of states are of both spins, and are converged to about 5%, except beside narrow peaks and in dips. Those at the Fermi level are averaged over about 0.1 eV, so beside a steep edge they take in its tail.", "The rest of the states lies in shells that aren't named, such as most elements' outer s, or in no orbital, as between the atoms. Most metals' empty p shells aren't projected on, so their neighbours' counts and shares take in part of that weight.", "The d shell of Y is wide enough to take in part of the neighbours' states, so its weight in the filled states and at the Fermi level can be too high.", "The remaining notes are on the crystal's structure and ground state.", "r²SCAN puts the magnetic metals Cr, Fe and Co too low in energy beside many of their compounds, so one that has been made can seem unstable, most of all where that element is among its competing phases.", "r²SCAN can give a metal moments that are too large, or that the real one lacks, and can choose the wrong order."], "values": {"filled_shells": {"Y 4d": {"electrons_per_atom": 2.3, "centre_eV": -2.64, "lower_mark_eV": -5.0, "upper_mark_eV": -0.6}, "Co 3d": {"electrons_per_atom": 7.7, "centre_eV": -2.91, "lower_mark_eV": -4.6, "upper_mark_eV": -1.3}}, "states_at_the_fermi_level_per_eV_per_atom": 0.66, "mean_states_per_eV_per_atom_in_ranges_from_the_fermi_level": {"−1.5 to 0 eV": 0.71, "−0.3 to 0 eV": 0.43, "0 to 0.3 eV": 0.93, "0 to 1.5 eV": 1.16}, "shares_at_the_fermi_level_percent": {"Co 3d": 73, "Y 4d": 11, "the rest": 16}, "states_at_the_fermi_level_per_eV_per_atom_of_its_element": {"Y 4d": 0.37, "Co 3d": 0.6}}, "structure": {"cell": {"a": 3.95, "c": 9.491}, "sites": [["Y", "2a", 0, 0, 0], ["Co", "4d", 0, 0.5, 0.25], ["Co", "4e", 0, 0, 0.3761]], "relaxed_in": "r²SCAN", "starting_structure": "a calculated one from the Alexandria database"}, "ground_state": {"method": "r²SCAN", "program": "our DFT code", "energy_above_hull_meV_per_atom": 57, "magnetic_order": "ferromagnetic"}, "notes_on_the_results": {"notes": ["Within 1.5 eV of the Fermi level the density of states, per eV and atom and averaged over about 0.1 eV, is highest (1.67) at +0.80 eV. It stays above half of that from +0.08 to +1.33 eV. Within 1.5 eV of the Fermi level it is lowest (0.39) at −0.15 eV."]}, "run_times": {"this_property": ["Our DFT code, r²SCAN single point with density of states (5 atoms, 10×10×10 k-mesh, 18×18×18 k-mesh for the density of states, spin-polarised): 27 s on 16 vCPUs (Intel Xeon)."]}}